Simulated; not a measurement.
{"formula": "SiC", "crystal": "3C-SiC", "space_group": "F-43m", "property": "how much a point defect lowers the lattice thermal conductivity", "of": {"defect": "Mg on C's site", "site": "4c (0.25, 0.25, 0.25)", "charge": 0, "unpaired_electrons": 0, "guest's_distance_from_that_site_in_r²SCAN_Å": 1.35, "masses_amu": {"Mg": 24.3, "C": 12.0}, "1e20_per_cm3_as_percent_of_the_atoms": 0.1}, "series": ["Defects on C's site in 3C-SiC, at a charge of 0, as scatterers of heat", "Mg on C's site in 3C-SiC, at each charge, as a scatterer of heat", "Mg on C's site in different crystals, at a charge of 0, as a scatterer of heat"], "method": {"programs": "VASP 6.6.1 for the forces, phono3py 4.13 for three-phonon scattering and the Boltzmann equation, FourPhonon 1.3 for four-phonon scattering, and our own scripts for the sum over the three lowest branches, isotope scattering (by Tamura's formula), relaxations, force constants and T-matrix", "steps": ["The defect's spin and starting structure were taken from a separate search of ours in VASP, among several structures. By that search's energies in r²SCAN, set against HSE06's band edges, this is its stable charge for Fermi levels from 1.94 to 2.23 eV above the valence-band top, in a gap of 2.23 eV.", "It was relaxed in r²SCAN in supercells of 64 and 216 sites, and from r²SCAN's structure in HSE06 and in PBEsol in 64, each at that method's own lattice constants. Since one k-point can distort a defect in the small supercell, r²SCAN relaxed it there with 4 symmetric ones, and the force that one alone then leaves was taken out of the other two methods' relaxations. Its distances and stretching constants are given for the large supercell in r²SCAN, and for the small one in the other two.", "In each of those, force constants were calculated for the guest and its first neighbours, and for any far-moved or spin-bearing atoms and their neighbours, by moves of ±0.02 Å, with symmetry used for equivalent atoms. In r²SCAN's small supercell that was done for the nearest 20 atoms, out to about the second neighbours, and every method takes the outer ones' part from there. HSE06 and PBEsol take the change from the small supercell to the large one from r²SCAN. Further out, to about 8 Å, the change in the force constants comes from the defect's strain and the pure crystal's third-order constants.", "Each phonon's rate of scattering is the T-matrix's, which holds to all orders for one defect in an endless crystal (after Mingo and others, 2010). It's averaged over the defect's orientations, multiplied by the concentration, and added to the phonon's other rates. A rate that is given for a frequency is a weighted mean over the phonons within about 12% of it, each scaled to it as the fourth power (or within about 20% and as the square, for the pure crystal's). So near a sharp resonance it can be far from the rate at that very frequency. Mass and bonds interfere, so their separate parts don't add up to the whole. A resonance here is a frequency at which one scattering channel's phase shift rises through an odd multiple of π/2, where that channel scatters as strongly as it can. It may be sharp or very broad, and is counted only if the shift goes on by at least 0.1π before it falls back. The shifts are found with the crystal's spectrum smoothed over about 0.2% of its highest frequency, so a resonance that needs a sharper feature of that spectrum, such as a flat band's edge, isn't counted. In 200 tests on coarser grids of frequencies and wavevectors, 96% gave the same result within 3%. In the others the lowest resonance moved by up to 60%, or was found on only one grid.", "The pure crystal was relaxed in each method, at 0 K and with no thermal expansion. HSE06's was relaxed in r²SCAN with the hybrid's change in the forces and stress added, as found in a supercell of 64 atoms.", "Its harmonic force constants come from moving each atom by ±0.02 Å, in r²SCAN in a supercell of 216 atoms. HSE06's and PBEsol's are those, plus the method's own difference from r²SCAN in 64 atoms. Each supercell has one k-point, away from Γ, and a cutoff of 420 eV. The dipoles' long-range part has VASP's Born charges in PBEsol, and the electronic permittivity in r²SCAN from our DFT code. It's multiplied by 1.02 in HSE06 and 0.92 in PBEsol, as fitted to their distant force constants.", "Its third- and fourth-order constants were fitted to the forces in small, randomly shaken supercells, in r²SCAN and in PBEsol. HSE06 has no fit of its own. It takes r²SCAN's, with the third order multiplied by 1.02, the ratio of the two methods' cubic forces in one shaken supercell.", "The conductivity is the lattice's alone, with three-phonon, four-phonon and natural isotope scattering, and is a mean over directions unless one is named. Relaxation times were summed over a mesh of 29,791 wavevectors, except in the three lowest branches, which our own script summed over 6,000 distinct ones that crowd towards Γ. There the three- and four-phonon rates are interpolated, with the three-phonon ones near Γ calculated on meshes two and four times as fine. For longer waves than were calculated, both are taken to fall as the square of the frequency. What the full solution of the Boltzmann equation adds to the relaxation times' result was taken from a mesh of 9,261 wavevectors, and the tunnelling between branches was added."], "known_error": "This method missed our pass mark against measurements at 300 K. For 11 impurities that give few free carriers, r²SCAN's added thermal resistivity is typically off by a factor of 1.6, either way, where the mark was 1.5. The worst three are off by 2.5 to 3, and the conductivity itself typically by 22%. Of 21 pairs of their samples that differ clearly, 15 are in the right order. A twelfth impurity gave no result. The change in the force constants is cut off beyond the nearest atoms, in every method alike. Against r²SCAN's own forces for a frozen sound wave, on ten dopants, that put the bonds' part of the scattering off by about 10% in the middle of the acoustic band, and by a typical factor of 1.5 (2.7 at worst) at the lowest frequencies tested, either way. Against published calculations of 12 defects, r²SCAN's added resistivity is within 40% for nine. For three shallow dopants it's about two to four times smaller than theirs, which we haven't explained."}, "results": {"r²SCAN": {"mean_conductivity_at_300_K_W_per_m_K": {"pure": 477, "1e17 per cm³": 474, "1e18 per cm³": 451, "1e19 per cm³": 336, "1e20 per cm³": 159, "1e21 per cm³": 51.9}, "defects_per_cm3_that_lower_it_by": {"a tenth": 2.1e+18, "half": 3.4e+19}, "with_1e20_defects_per_cm3": {"fall_at_300_K_percent": 67, "added_thermal_resistivity_at_300_K_m_K_per_kW": 4.2, "conductivity_at_300_K_with_part_of_the_scattering_W_per_m_K": {"the change of mass alone": 426, "the change of the bonds alone": 162}, "other_conductivities_W_per_m_K": {"at 200 K": {"pure": 921, "with_defects": 229}, "at 400 K": {"pure": 317, "with_defects": 126}, "at 600 K": {"pure": 190, "with_defects": 92.9}, "with boundaries that limit free paths to 20 nm, at 300 K": {"pure": 37.9, "with_defects": 24.0}, "with boundaries that limit free paths to 100 nm, at 300 K": {"pure": 115, "with_defects": 44.3}, "with boundaries that limit free paths to 1000 nm, at 300 K": {"pure": 282, "with_defects": 72.2}}, "below_which_half_of_the_heat_is_carried_by_relaxation_times_at_300_K": {"frequency_THz": {"pure": 5.7}, "free_path_nm": {"pure": 470}}, "mean_scattering_rates_of_phonons_at_300_K_per_ns": {"2 THz": {"by_the_defects": 0.75, "by_their_mass_alone": 0.013, "by_their_bonds_alone": 0.72, "in_the_pure_crystal": 1.9}, "3 THz": {"by_the_defects": 5.4, "by_their_mass_alone": 0.07, "in_the_pure_crystal": 9.2}, "4 THz": {"by_the_defects": 33, "by_their_mass_alone": 0.25, "by_their_bonds_alone": 30, "in_the_pure_crystal": 8.1}, "6 THz": {"by_the_defects": 310, "by_their_mass_alone": 1.7, "by_their_bonds_alone": 270, "in_the_pure_crystal": 25}, "8 THz": {"by_their_mass_alone": 8.9, "in_the_pure_crystal": 28}, "12 THz": {"by_their_mass_alone": 7.6, "in_the_pure_crystal": 100}}}, "lowest_resonance": {"frequency_THz": 5.5}, "the_guest's_neighbours": [{"to": "3 C", "distance_Å": 2.11, "stretching_constant_eV_per_Å2": 5.3}, {"to": "3 Si", "distance_Å": 2.27, "stretching_constant_eV_per_Å2": 11.7}, {"to": "1 Si", "distance_Å": 2.76, "stretching_constant_eV_per_Å2": 2.1}], "C's_neighbours_in_the_pure_crystal": [{"to": "4 Si", "distance_Å": 1.89, "stretching_constant_eV_per_Å2": 10.0}], "principal_stiffnesses_against_moving_that_atom_alone_eV_per_Å2": {"Mg": [14.5, 21.8, 21.8], "C in the pure crystal": [25.4, 25.4, 25.4]}}, "HSE06": {"mean_conductivity_at_300_K_W_per_m_K": {"pure": 517, "1e17 per cm³": 514, "1e18 per cm³": 486, "1e19 per cm³": 354, "1e20 per cm³": 162, "1e21 per cm³": 52.3}, "defects_per_cm3_that_lower_it_by": {"a tenth": 1.8e+18, "half": 2.9e+19}, "with_1e20_defects_per_cm3": {"fall_at_300_K_percent": 69, "added_thermal_resistivity_at_300_K_m_K_per_kW": 4.2, "conductivity_at_300_K_with_part_of_the_scattering_W_per_m_K": {"the change of mass alone": 458, "the change of the bonds alone": 166}, "other_conductivities_W_per_m_K": {"at 200 K": {"pure": 986, "with_defects": 231}, "at 400 K": {"pure": 344, "with_defects": 130}, "at 600 K": {"pure": 207, "with_defects": 96.2}, "with boundaries that limit free paths to 20 nm, at 300 K": {"pure": 39.1, "with_defects": 24.6}, "with boundaries that limit free paths to 100 nm, at 300 K": {"pure": 121, "with_defects": 45.6}, "with boundaries that limit free paths to 1000 nm, at 300 K": {"pure": 305, "with_defects": 74.1}}, "below_which_half_of_the_heat_is_carried_by_relaxation_times_at_300_K": {"frequency_THz": {"pure": 5.8}, "free_path_nm": {"pure": 510}}, "mean_scattering_rates_of_phonons_at_300_K_per_ns": {"2 THz": {"by_their_mass_alone": 0.013, "in_the_pure_crystal": 1.9}, "3 THz": {"by_their_mass_alone": 0.07, "in_the_pure_crystal": 8.5}, "4 THz": {"by_their_mass_alone": 0.25, "in_the_pure_crystal": 7.4}, "6 THz": {"by_their_mass_alone": 1.7, "in_the_pure_crystal": 22}, "8 THz": {"by_their_mass_alone": 9.1, "in_the_pure_crystal": 28}, "12 THz": {"by_their_mass_alone": 7.7, "in_the_pure_crystal": 91}}}, "lowest_resonance": {"frequency_THz": 5.5}, "the_guest's_neighbours": [{"to": "3 C", "distance_Å": 2.1, "stretching_constant_eV_per_Å2": 5.6}, {"to": "3 Si", "distance_Å": 2.26, "stretching_constant_eV_per_Å2": 12.1}, {"to": "1 Si", "distance_Å": 2.77, "stretching_constant_eV_per_Å2": 2.0}], "C's_neighbours_in_the_pure_crystal": [{"to": "4 Si", "distance_Å": 1.88, "stretching_constant_eV_per_Å2": 10.5}], "principal_stiffnesses_against_moving_that_atom_alone_eV_per_Å2": {"Mg": [14.7, 21.9, 21.9], "C in the pure crystal": [26.1, 26.1, 26.1]}}, "PBEsol": {"mean_conductivity_at_300_K_W_per_m_K": {"pure": 463, "1e17 per cm³": 458, "1e18 per cm³": 426, "1e19 per cm³": 301, "1e20 per cm³": 129, "1e21 per cm³": 37.0}, "defects_per_cm3_that_lower_it_by": {"a tenth": 1.4e+18, "half": 2.4e+19}, "with_1e20_defects_per_cm3": {"fall_at_300_K_percent": 72, "added_thermal_resistivity_at_300_K_m_K_per_kW": 5.6, "conductivity_at_300_K_with_part_of_the_scattering_W_per_m_K": {"the change of mass alone": 412, "the change of the bonds alone": 131}, "other_conductivities_W_per_m_K": {"at 200 K": {"pure": 892, "with_defects": 174}, "at 400 K": {"pure": 306, "with_defects": 105}, "at 600 K": {"pure": 182, "with_defects": 79.5}, "with boundaries that limit free paths to 20 nm, at 300 K": {"pure": 37.5, "with_defects": 23.7}, "with boundaries that limit free paths to 100 nm, at 300 K": {"pure": 113, "with_defects": 43.1}, "with boundaries that limit free paths to 1000 nm, at 300 K": {"pure": 279, "with_defects": 64.7}}, "below_which_half_of_the_heat_is_carried_by_relaxation_times_at_300_K": {"frequency_THz": {"pure": 5.5}, "free_path_nm": {"pure": 510}}, "mean_scattering_rates_of_phonons_at_300_K_per_ns": {"2 THz": {"by_the_defects": 1.7, "by_their_mass_alone": 0.015, "by_their_bonds_alone": 1.7, "in_the_pure_crystal": 2.6}, "3 THz": {"by_the_defects": 18, "by_their_mass_alone": 0.082, "by_their_bonds_alone": 17, "in_the_pure_crystal": 8.7}, "4 THz": {"by_the_defects": 270, "by_their_mass_alone": 0.29, "by_their_bonds_alone": 250, "in_the_pure_crystal": 7.2}, "6 THz": {"by_the_defects": 130, "by_their_mass_alone": 2.2, "by_their_bonds_alone": 130, "in_the_pure_crystal": 25}, "8 THz": {"by_their_mass_alone": 11, "in_the_pure_crystal": 32}, "12 THz": {"by_their_mass_alone": 6.4, "in_the_pure_crystal": 100}}}, "lowest_resonance": {"frequency_THz": 4.4}, "the_guest's_neighbours": [{"to": "3 C", "distance_Å": 2.11, "stretching_constant_eV_per_Å2": 5.4}, {"to": "3 Si", "distance_Å": 2.27, "stretching_constant_eV_per_Å2": 11.4}, {"to": "1 Si", "distance_Å": 2.81, "stretching_constant_eV_per_Å2": 1.4}], "C's_neighbours_in_the_pure_crystal": [{"to": "4 Si", "distance_Å": 1.89, "stretching_constant_eV_per_Å2": 10.1}], "principal_stiffnesses_against_moving_that_atom_alone_eV_per_Å2": {"Mg": [13.2, 20.7, 20.7], "C in the pure crystal": [24.3, 24.3, 24.3]}}}, "structure": {"host": {"cell_in_Å": {"r²SCAN": {"a": 4.354}, "HSE06": {"a": 4.344}, "PBEsol": {"a": 4.358}}, "sites_in_r²SCAN": [["Si", "4a", 0.0, 0.0, 0.0], ["C", "4c", 0.25, 0.25, 0.25]], "starting_structure": "a measured one from the Crystallography Open Database"}, "the_guest's_place_in_r²SCAN_as_fractions_of_the_cell": [0.428, 0.428, 0.428], "nearby_atoms_in_r²SCAN_in_Å_from_the_guest_with_x_along_a_and_y_in_the_plane_of_a_and_b": [["Mg", 0.0, 0.0, 0.0], ["C", 1.38, 1.38, -0.82], ["C", 1.38, -0.82, 1.38], ["C", -0.82, 1.38, 1.38], ["Si", 0.3, 0.3, -2.23], ["Si", 0.3, -2.23, 0.3], ["Si", -2.23, 0.3, 0.3], ["Si", 2.54, 0.29, 0.29], ["Si", 0.29, 0.29, 2.54], ["Si", 0.29, 2.54, 0.29], ["Si", -1.6, -1.6, -1.6]]}, "notes": {"on all the methods": ["These values are for this defect alone, spread at random, with no clusters or precipitates. The higher concentrations may be far more than the crystal can dissolve.", "In r²SCAN the guest has moved 1.4 Å off the site of the C that it replaces, so it isn't a plain substitution, and is more like an interstitial beside a vacancy.", "Spin–orbit coupling is left out.", "In r²SCAN, the added resistivity at 1e20 per cm³ changes by 6.6% without the finest mesh of wavevectors, by relaxation times, and by 1.8% if the second neighbours' own force constants come from the strain alone.", "In the small supercell, one k-point leaves a force of up to 0.30 eV/Å in r²SCAN on the structure that was relaxed with several. So the defect feels its periodic images strongly there, and the other methods' differences from r²SCAN are less sure.", "The pure crystal's own force constants and scattering rates were calculated once beforehand, in 93 core-hours, which the runs below leave out."], "on r²SCAN": ["Left free, it lost some of the symmetry of r²SCAN's structure in the small supercell, but gained under 1 meV by that. The single k-point lacks that symmetry too and is the likely cause, so it was relaxed again with the symmetry held, and that is the structure used."]}, "run_times": ["r²SCAN relaxation in VASP, 3 runs (64 to 216 atoms): 329 to 607 s each on 32 vCPUs (AMD EPYC, Intel Xeon).", "r²SCAN relaxation in VASP (64 atoms): 48 s on 16 vCPUs (AMD EPYC).", "r²SCAN force constants in VASP (64 atoms): 1,076 s on 16 vCPUs (AMD EPYC).", "the change in the force constants, and the supercell's stability, 4 runs: 1 to 2 s each on 4 vCPUs (AMD EPYC, Intel Xeon).", "r²SCAN force constants in VASP, 6 runs (216 atoms): 752 to 1,104 s each on 32 vCPUs (AMD EPYC, Intel Xeon).", "the T-matrix, and the Boltzmann equation in phono3py, 3 runs: 290 to 332 s each on 16 vCPUs (Intel Xeon).", "the scattering's phase shifts, for any resonances, 3 runs: 72 to 121 s each on 16 vCPUs (AMD EPYC).", "HSE06 relaxation in VASP (64 atoms): 198 s on 16 vCPUs (AMD EPYC).", "HSE06 force constants in VASP (64 atoms): 1,647 s on 16 vCPUs (Intel Xeon).", "PBEsol relaxation in VASP (64 atoms): 51 s on 16 vCPUs (AMD EPYC).", "PBEsol force constants in VASP (64 atoms): 273 s on 16 vCPUs (AMD EPYC)."]}